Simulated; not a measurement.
{"formula": "Bi2O2(SeO3)", "space_group": "Aem2", "property": "second-order optical susceptibility", "method": {"name": "r²SCAN perturbation theory to third order, for the electrons at low frequency with the ions held, on the structure from r²SCAN+rVV10", "program": "The DFT code, with our own scripts for the figures over directions", "known_error": "In our tests on 17 crystals with gaps over 1.5 eV in r²SCAN, a main entry was typically 15% from the one measured with infrared light and at worst 3 times it, in NaNO₂, and small entries were far rougher."}, "notes": ["The response has local fields but no excitons, and keeps r²SCAN's own gap, which is about 3.4 eV on its k-mesh, though a mesh can miss the band edges.", "d is half of χ⁽²⁾, in Voigt's notation with x, y and z along a, b and c. Symmetry, and Kleinman's at low frequency, gives the entries that aren't listed, and all change sign in the inverted crystal.", "A powder's d is Kurtz and Perry's root mean square over orientations, which ignores phase matching. The largest d is a size, without its sign.", "Where a cation has a lone pair, as Pb, Bi and Sn can, r²SCAN can greatly overstate the polar distortion, as it did in PbTiO₃ and Sn₂P₂S₆.", "The tests that give the known error had no compound of Bi.", "The values leave out spin–orbit coupling.", "The remaining notes are on the crystal's structure and ground state.", "Without spin–orbit coupling, a wide gap in r²SCAN+rVV10 of an oxide of Bi is typically within about 10% of the measured edge of absorption.", "With spin–orbit coupling a gap in r²SCAN+rVV10 is usually too narrow, so it needn't be nearer the real one than the gap without."], "caution": "Some of these results are doubtful; see the notes after them.", "structure": {"cell": {"a": 11.325, "b": 16.244, "c": 5.475}, "sites": [["Bi", "4c", 0.1193, 0.25, 0], ["Bi", "4c", 0.379, 0.25, 0.4682], ["Bi", "8d", 0.1113, 0.0851, 0.4653], ["Se", "8d", 0.3599, 0.0852, 0.9533], ["O", "4a", 0, 0, 0.2499], ["O", "4c", 0.2045, 0.25, 0.3635], ["O", "8d", 0.0109, 0.1625, 0.1958], ["O", "8d", 0.2301, 0.0549, 0.0796], ["O", "8d", 0.3029, 0.1565, 0.7524], ["O", "8d", 0.4221, 0.1452, 0.1732]], "relaxed_in": "r²SCAN+rVV10", "starting_structure": "a measured one from the Crystallography Open Database"}, "values": {"powder_d_pm_per_V": 1.25, "largest_d_with_pump_and_harmonic_polarised_alike_pm_per_V": 2.11, "light_polarised_for_that_d": "at θ = 51° from z and φ = 90° from x", "d_pm_per_V": {"d32": 1.66, "d31": -0.99, "d33": 0.87}, "refractive_indices_for_light_polarised": {"along a": 2.127, "along b": 2.183, "along c": 2.25}, "miller_ratio_pm_per_V": 0.023}, "ground_state": {"method": "r²SCAN+rVV10", "program": "dft", "energy_above_hull_meV_per_atom": 0, "magnetic_order": "none"}, "notes_on_the_results": {"notes": ["Miller's ratio is the powder's d over the cube of the mean linear susceptibility. The run bounds its own numerical error at 0.03 pm/V in an entry of d.", "A polar vibration, at 18 cm⁻¹, is too near zero to tell whether the crystal would distort.", "The remaining notes are on the crystal's structure and ground state.", "The ground state's band edges weren't searched for again with spin–orbit coupling, so its gap with that may be too wide."]}, "run_times": {"this_property": ["r²SCAN DFPT Raman tensors and χ⁽²⁾ with their ground state (32 atoms, 6 k-points, 48-point k-mesh for the field's response in a reduced basis): 16 min on 32 vCPUs (AMD EPYC)."]}}